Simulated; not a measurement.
{"formula": "LaMg2Ga6", "space_group": "P6/mmm", "property": "relaxed structure and formation energy", "method": {"name": "r²SCAN", "program": "dft", "known_error": "On alloys and other crystals with few anions or none in our tests, it missed measured formation enthalpies by 0.05 eV per atom and volumes by 1.5% on average. Its competing phases and elements may have used any of our builds. Put on one zero, their energies agreed within 0.13 meV per atom in nine of ten, but about one magnetic run in fifty ended in another state."}, "notes": ["The hull is built from a list of measured and predicted phases of these elements, in the same method. Most of those were relaxed by a learned potential and then loosely by DFT, which in a few left the potential's cell as it was.", "The states at the Fermi level are averaged over about 0.1 eV.", "The formation energy is relative to double hcp La, hcp Mg and α-Ga.", "Our list of phases has no other structure of this formula, so none was compared."], "caution": "Some of these results are doubtful; see the notes after them.", "values": {"formation_energy_eV_per_atom": -0.284, "energy_above_hull_meV_per_atom": 107, "cohesive_energy_eV_per_atom": 2.99, "band_gap_eV": 0.0, "states_at_fermi_level_per_eV_per_atom": 0.36, "unenhanced_sommerfeld_coefficient_mJ_per_K2_per_mol_of_atoms": 0.86, "density_g_per_cm3": 5.21, "volume_Å3_per_atom": 21.45, "magnetic_order": "none", "dimensions_of_bonding": 3, "is_polar": false, "nearest_neighbours_Å": {"Ga–Ga": 2.37, "Mg–Ga": 3.2, "La–Ga": 3.23}, "neighbours": {"La": "12 Ga at 3.23 Å", "Mg": "12 Ga at 3.20 Å", "Ga": "3 Ga (1 at 2.37 and 2 at 2.46 Å), 4 Mg at 3.20 Å and 2 La at 3.23 Å"}, "lowest_mixture_of_other_formulas": [{"formula": "LaGa3", "space_group": "C2/m", "share_of_atoms": 0.444, "formation_energy_eV_per_atom": -0.682, "structure_is_by_analogy": true}, {"formula": "MgGa2", "space_group": "P6_3/mmc", "share_of_atoms": 0.333, "formation_energy_eV_per_atom": -0.149, "structure_is_from": "the Materials Project"}, {"formula": "MgGa", "space_group": "Cmcm", "share_of_atoms": 0.222, "formation_energy_eV_per_atom": -0.173, "structure_is_by_analogy": true}], "energy_above_that_mixture_meV_per_atom": 107}, "structure": {"cell": {"a": 7.289, "c": 4.196}, "sites": [["La", "1a", 0, 0, 0], ["Mg", "2c", "1/3", "2/3", 0], ["Ga", "6k", 0.3371, 0, 0.5]], "relaxed_in": "r²SCAN", "before_relaxation": {"source": "a calculated one from the Alexandria database", "space_group": "P6/mmm", "cell": {"a": 7.914, "c": 3.417}, "sites": [["La", "1a", 0, 0, 0], ["Mg", "2c", "1/3", "2/3", 0], ["Ga", "6k", 0.3408, 0, 0.5]]}}, "notes_on_the_results": {"notes": ["DFT reaches this structure both by itself and after a learned potential has taken the relaxation's first steps. No distortion of lower symmetry was looked for, except any that an order of spins or orbitals brings, so the crystal may be unstable against one.", "The crystal's relaxation moved far from the starting structure.", "No lower state came from starting with parallel or opposed spins."]}, "run_times": {"relaxation_and_ground_state": ["The learned potential PET-MAD, first guess at the structure, which DFT may not use (9 atoms): 12 s on 4 vCPUs (Intel Xeon).", "r²SCAN single point, 8 runs (9 atoms): from 10 s (324 k-points, light settings) to 19 s (63 k-points, spin-polarised) on 4 vCPUs (Intel Xeon), summing to 1.9 min.", "r²SCAN single point, 3 runs (18 atoms, spin-polarised, light settings): from 7 s (5×5×5 k-mesh) to 14 s (162 k-points) on 16 vCPUs (Intel Xeon), summing to 32 s.", "r²SCAN relaxation, 3 runs (9 atoms): from 21 s (225 k-points, 6 steps) to 35 s (128 k-points, spin-polarised, 5 steps) on 4 vCPUs (Intel Xeon), summing to 82 s.", "r²SCAN relaxation, 3 runs (9 atoms): from 8 s (588 k-points, 2 steps) to 34 s (275 k-points, spin-polarised, 14 steps) on 16 vCPUs (Intel Xeon), summing to 74 s.", "r²SCAN single point with band energies (9 atoms, 360 k-points, bands at 120 k-points): 7 s on 16 vCPUs (Intel Xeon).", "Together these used 44 vCPU-minutes."]}}